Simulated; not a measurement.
{"formula": "SrIn2O4", "space_group": "Pnma", "property": "point defect", "of": {"defect": "Mg on In's site", "site": ["In", "4c", 0.0695, 0.25, 0.3887]}, "method": {"name": "HSE06 supercell at one k-point, with the atoms relaxed from where r²SCAN left them after a search in PBEsol, and corrected for its size, with r²SCAN's changes of energy in a larger supercell of 168 atoms", "program": "VASP 6.6.1, with our DFT code for the band gap and the permittivities, and pydefect 0.10.1 for the correction", "known_error": "Only two deep acceptors' levels were checked, which were 0.06 and 0.13 eV deeper than measured; it binds localised holes less deeply than our study in r²SCAN, by up to 2 eV in the widest gaps; those tests had no larger supercell and no relaxation in the hybrid."}, "notes": ["The remaining notes are on the crystal's structure and ground state.", "The gap in r²SCAN is typically 20 to 30% too narrow, by our tests."], "caution": "Some of these results are doubtful; see the notes after them.", "values": {"host_band_gap_eV": 3.48, "stable_charges": [3, 1, -1], "transition_levels": [{"charges": "+3/+1", "above_valence_band_eV": 0.32, "below_conduction_band_eV": 3.17}, {"charges": "+1/-1", "above_valence_band_eV": 0.86, "below_conduction_band_eV": 2.62}]}, "structure": {"cell": {"a": 9.85, "b": 3.276, "c": 11.531}, "sites": [["Sr", "4c", 0.2442, 0.25, 0.1526], ["In", "4c", 0.0695, 0.25, 0.3887], ["In", "4c", 0.0812, 0.25, 0.8939], ["O", "4c", 0.0805, 0.25, 0.5745], ["O", "4c", 0.2933, 0.25, 0.8334], ["O", "4c", 0.3792, 0.25, 0.5211], ["O", "4c", 0.4773, 0.25, 0.2828]], "relaxed_in": "r²SCAN", "starting_structure": "a measured one from the Crystallography Open Database"}, "ground_state": {"method": "r²SCAN", "program": "our DFT code", "energy_above_hull_meV_per_atom": 0, "magnetic_order": "none"}, "notes_on_the_results": {"notes": ["Charges from +3 to −1 were calculated, in a supercell of 84 atoms whose images lie 9.8 Å apart. There, at one mean-value k-point, away from Γ, VASP relaxed 85 defect structures with PBEsol, and then, with r²SCAN, the best at each charge that the defect held. A relaxation stops, often at its first step in the second functional, once it is predicted to gain under 4 meV more in the first or 8 meV in the second, and that gain is counted. One that runs out of steps may have up to 50 meV left. The size correction (after Kumagai and Oba) uses a static permittivity of 12.5 to 14.5 by axis. Each of two sites of In had its own search through the charges. The numbers here are for the site In1, on which the defect costs least in r²SCAN, to within 0.05 eV, at a charge of 0.", "VASP then relaxed the perfect cell and six of the defect's structures in HSE06, on the same lattice. The perfect cell's atoms moved by up to 0.01 Å, which gained 0.02 eV, and the defect's structures were given the same moves beforehand. The valence-band top is the perfect cell's highest level, moved by r²SCAN's step from its k-point to the true top. The gap of 3.48 eV is HSE06's by our DFT code on r²SCAN's structure, plus the 0.02 eV by which relaxing widened it at the cell's k-point.", "With r²SCAN, VASP also relaxed the states that are stable or nearly so in a larger supercell, of 168 atoms whose images lie 13.9 Å apart, and corrected them likewise. That changed their energies by −0.02 eV at +2, +0.03 eV at +1, −0.02 eV at 0 and −0.02 eV at −1. HSE06 wasn't run in that cell, and its energies at those charges are given the same changes.", "As the Fermi level rises through the gap, the defect's charge goes from +3 to +1, then −1. (+3/+1) lies 0.32 eV above the valence-band top and 3.17 eV below the conduction-band bottom. It takes more than one electron at once (negative U), and there the charge +2 lies 0.47 eV higher. (+1/−1) lies 0.86 eV above the valence-band top and 2.62 eV below the conduction-band bottom. It takes more than one electron at once (negative U), and there the charge 0 lies 0.13 eV higher.", "Counting from the valence-band top, the study from r²SCAN's energies, in HSE06's gap of 3.46 eV on r²SCAN's structure, has (+1/0) unsettled at 0.45 eV; (0/−1) at 1.07 eV. That study's energy at a charge of 0 isn't plain r²SCAN's, whose self-interaction tends to spread a carrier. The trapped hole's energy is taken from its orbital, as calculated in the same structure without that carrier.", "At a charge of −1, it has 6 O at 2.10 to 2.24 Å, where In had 6 O at 2.14 to 2.24 Å. At a charge of +1, it has 6 O at 2.00 to 2.30 Å, where In had 6 O at 2.14 to 2.24 Å, and 2 O atoms have moved 0.7 to 0.8 Å off their sites, and two O have formed a bond of 1.51 Å. At a charge of +3, it has 6 O at 1.93 to 2.28 Å, where In had 6 O at 2.14 to 2.24 Å, and lies 0.4 Å off the site, and one O atom has moved 1.8 Å off its site, and two O have formed a bond of 1.42 Å.", "The defect's own relaxation in HSE06 gained 1.48 eV at +3, 0.02 eV at +2, 0.05 eV at +1, 0.37 eV at 0 and 0.01 eV at −1. With self-interaction taken out, the study in r²SCAN traps a hole 1.07 eV from the valence-band top, at a charge of 0. Methods can differ by half an eV or more on such a carrier, even on one structure.", "The following capture's numbers are only for information, and aren't settled, since one of its two states isn't counted as stable. At a charge of 0 the defect can capture an electron from the conduction-band bottom, which frees 2.75 eV. The atoms then move, by 2.7 amu^½ Å in mass-weighted distance, and give 1.35 eV to phonons, so the emission peaks at 1.40 eV. Of that relaxation, 0.31 eV is the correction for the cell's size, mostly for the ions' polarisation beyond it. The motion and its forces are only those within the cell. By the forces that set off that motion, the phonons' mean energy is 53 meV, and so the Huang–Rhys factor is 25. That makes the band 0.63 eV wide at half its height in the cold, and 0.72 eV at 300 K. The two states' parabolas cross 0.36 eV up, which is the classical barrier to capture without light. Any error in HSE06's gap passes into these energies. This capture is at the level (0/−1), 0.73 eV above the valence-band top and 2.75 eV below the conduction-band bottom. That isn't among the levels above, since the state at a charge of 0 misses being stable by 0.13 eV where it comes nearest. In that state, with one unpaired electron and 89% of the atoms' spin on two O, it has 6 O at 2.05 to 2.25 Å, where In had 6 O at 2.14 to 2.24 Å.", "The levels on the other site are only for information, and are from r²SCAN's energies in the first supercell, counted from HSE06's valence-band top. On In2 it costs 0.13 eV more in mid-gap, and has (+3/+1) at 0.09 eV; (+1/0) unsettled at 0.35 eV; (0/−1) at 1.09 eV.", "This Mg has no valence electron left to give once the defect's charge is −1, so at +1 and +3 the further holes are on the host's atoms. Only the nearest neighbours are listed, so longer bonds may be left out. An element's sites are numbered in the order in which the structure lists them.", "HSE06 often makes so wide a gap too narrow, by a few tenths of an eV or, in the widest, by over 2 eV, so levels may lie further from one edge or both than is given, and one just inside the true gap may be missed."]}, "run_times": {"this_property": ["Our DFT code, r²SCAN single point (28 atoms, 24 k-points): 14 s on 4 vCPUs (Intel Xeon 6975P-C).", "Our DFT code, HSE06 single point with band energies (28 atoms, 24 k-points, bands at 7 k-points): 2.5 min on 16 vCPUs (AMD EPYC).", "Our DFT code, r²SCAN single point with band energies (28 atoms, 81 k-points, bands at 4 k-points): 41 s on 4 vCPUs (Intel Xeon Platinum 8259CL).", "Our DFT code, r²SCAN DFPT Γ-point phonons, permittivity and Born charges with their ground state (28 atoms, 48 k-points, further k-points of its own for the field's response): 22 min on 4 vCPUs (Intel Xeon Platinum 8259CL).", "pydefect, finite-size charge corrections, 113 runs: 2 to 5 s each on 4 vCPUs, summing to 5.5 min.", "Its runs, timed or not, include those on the perfect crystal, and the semilocal search for the defect's structures."]}}